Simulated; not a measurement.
{"title": "CBr₄(g) → CBr₃* + Br*, at a threefold atom at the trench's edge and the dimer atom that it bears (bare Ga and bare As) on GaAs(001)-β2(2×4)", "sort": "dissociative adsorption", "process": "epitaxy on GaAs from the vapour, or its doping, pretreatment or contamination", "equation": "CBr₄(g) → CBr₃* + Br*", "surface": "GaAs(001)-β2(2×4): two As dimers on top and one in a trench. It is clean. The site is a threefold atom at the trench's edge and the dimer atom that it bears (Ga and As), which are bare. In the equation, * marks a group on the surface.", "molecules": ["carbon tetrabromide"], "series": [{"series": "dissociative adsorption, as the reaction changes (crystal: GaAs; face: (001)-β2(2×4); cover of the other sites: none; at a threefold atom at the trench's edge and the dimer atom that it bears (bare Ga and bare As))", "what_changes": "the reaction", "here": "CBr₄(g) → CBr₃* + Br*"}, {"series": "dissociative adsorption, as the site changes (reaction: CBr₄(g) → CBr₃* + Br*; crystal: GaAs; face: (001)-β2(2×4); cover of the other sites: none)", "what_changes": "the site", "here": "at a threefold atom at the trench's edge and the dimer atom that it bears (bare Ga and bare As)"}, {"series": "dissociative adsorption, as the crystal changes (reaction: CBr₄(g) → CBr₃* + Br*; face: (001)-β2(2×4); cover of the other sites: none; site: a threefold atom at the trench's edge and the dimer atom that it bears)", "what_changes": "the crystal", "here": "GaAs, at a threefold atom at the trench's edge and the dimer atom that it bears (bare Ga and bare As)"}], "method": {"slab": "The slab has 7 atomic layers, and was built at the bulk's r²SCAN+rVV10 lattice constants. Its lowest two layers are held, as is the underside's ending of H on three dangling bonds in four. The top's reconstruction and cover were chosen, and weren't tested against others. For this record DFT relaxed all but the 56 held atoms of the slab's 124 (Ga₄₄As₅₆H₂₄), in a periodic cell of 15.97 by 15.97 Å at 90° (2.55 nm²) that is 27.5 Å high.", "dft": "Plane-wave PAW DFT in our DFT code, with a cutoff of 510 eV (around which the plane waves fade out), the single k-point (0.25, 0.25), Gaussian smearing of 0.02 eV and a dipole correction. Each gas is one molecule in a box, at the same cutoff. Structures were converged on r²SCAN+rVV10's own forces, to 0.03 eV/Å unless a doubt says otherwise, by our optimiser, in which a learned potential only chooses the next point. Each energy is then a single point with a search for lower electronic states, magnetic ones included. The values in HSE06-D3(BJ), rev-vdW-DF2, RPBE and ωB97M-V are such single points on r²SCAN+rVV10's structures, and not those methods' own minima or saddles. RPBE has no dispersion term, so can put a state that dispersion binds, as it does a large adsorbed molecule, far too high.", "search": "Paths were searched with the potential PET-MAD (PET-MAD-S 1.6, learned from r²SCAN without spin), with D3(BJ) added. From 2 choices of reacting atoms it relaxed 282 poses with the bonds half made, tried to climb from 0 of them to saddles, and drove the bonds from 30 other starts, and found 11 paths, repeats included. The choices were of these sorts: CBr₃ goes to the Ga atom and Br to the As atom; CBr₃ goes to the As atom and Br to the Ga atom. One of the lowest paths was then tried in DFT. A path, or another reaction altogether, may exist.", "zero_point_terms": "They are harmonic, from the vibrations of 11 atoms at and around the reacting bonds, with all the others held. Each is for r²SCAN+rVV10's own states, and needn't suit a method whose value is between others.", "warnings": "The optimiser's points go through the program's interface for dynamics, which can warn of a trajectory's energy whenever the search jumps to an unrelated structure. A real change of electronic state at a given structure shows against its single point, and is then listed as a doubt."}, "known_errors": ["This sort of step missed our check against measurements. Against 3 measured activation energies of hydrides' and HCl's sticking on Si(001) and Ge(001), with zero-point terms added and the lowest of our mechanisms for each, r²SCAN+rVV10 was off by 0.33 eV on average (98% of their mean size), and too low in each. On the same structures the error was 0.26 eV (77%) in HSE06-D3(BJ), 0.21 eV (62%) in rev-vdW-DF2, 0.19 eV (57%) in RPBE. An apparent activation energy of sticking is only a rough measure of the saddle's energy from the gas.", "In 94 random steps of this kind, a second search with two to four times the tries found a path more than 0.1 eV lower, or one with no barrier, in 6, where barriers averaged 1.0 eV. Six slower ones hadn't ended, and neither search can find a mechanism that wasn't among its routes.", "On our structures, mostly of non-metals, VASP's single points repeated 133 of r²SCAN+rVV10's barriers to 0.008 eV on average (1% of their mean size), and 159 reaction energies to 0.012 eV (1%). A finer k-mesh moved such values by under 0.01 eV on average (under 1%), and by 0.17 eV at most.", "Energies are electronic ones, extrapolated to no smearing, with no zero-point, thermal or entropy terms and no spin–orbit coupling. They hold for this slab and coverage, and the slab's size wasn't varied for this case."], "reacting_bonds": {"where_the_product's_search_began": "CBr₃ goes to the As atom and Br to the Ga atom", "bonds_to_form": ["C125–As4", "Br126–Ga14"], "bonds_to_break": ["C125–Br126"]}, "outcome": "No path for this step was found, so the barrier is unknown. One search ended thus: “A fragment took another site first.” The product is the lowest that a separate search with the potential found, relaxed by DFT.", "values": [{"quantity": "barrier", "definition": "No path was found.", "eV": null}, {"quantity": "adsorption energy", "definition": "The energy of the adsorbed complex less that of the reactants apart. It's negative where the gas binds, before it reacts. Only places near the reacting sites were searched.", "eV": {"r²SCAN+rVV10": -0.76, "HSE06-D3(BJ)": -0.95, "rev-vdW-DF2": -0.7, "RPBE": 0.07, "ωB97M-V": -0.49}, "agreement": "The slab's 4 methods with dispersion agree on the sign, and span 0.46 eV, or 61% of r²SCAN+rVV10's value. RPBE, without dispersion, has the opposite sign to r²SCAN+rVV10.", "zero_point_term_to_add_eV": {"r²SCAN+rVV10": 0.0}}, {"quantity": "reaction energy", "definition": "The energy of the surface after the step less that of the reactants apart. It's negative where the step releases energy.", "eV": {"r²SCAN+rVV10": -2.55, "HSE06-D3(BJ)": -2.86, "rev-vdW-DF2": -2.23, "RPBE": -1.19, "ωB97M-V": -2.67}, "agreement": "The slab's 4 methods with dispersion agree on the sign, and span 0.63 eV, or 25% of r²SCAN+rVV10's value. RPBE, without dispersion, has the same sign as r²SCAN+rVV10.", "zero_point_term_to_add_eV": {"r²SCAN+rVV10": 0.02}}], "states": {"about": "All of these are r²SCAN+rVV10's, unless a key names another method. An atom's number is its place in the cell, and a bonded neighbour is any atom within about 1.3 times the sum of the covalent radii, which at a saddle can be a mere contact. Energies count from the surface before the step, with any arriving gas far away. Bader's charges are left out where their basins were doubtful, and on a slab with covalent bonds between like atoms, where their signs can mislead. Löwdin's are on another scale, and are too positive by the electrons that their orbitals miss, as their mean shows. A slab's gap and edges are those of the whole thin slab at its k-points, surface states and underside included, so they aren't the material's own. Those points omit Γ, so they can overstate even the slab's gap, and serve only to compare states. Where a molecule has no bound empty level, its LUMO is a state of its box. The dipole is the whole cell's, and is positive where its positive end is on top.", "in_order": [{"state": "the surface before the step", "is": "a minimum", "bonded_neighbours_Å": {"As4": "Ga14 2.39, Ga13 2.52, As6 2.51", "Ga14": "As4 2.39, As31 2.41, As27 2.46"}, "loewdin_charges_e": {"As4": -0.03, "Ga14": 0.23, "mean of all atoms": 0.03}, "gap_eV": {"r²SCAN+rVV10": 1.57, "HSE06-D3(BJ)": 2.01}, "band_edges_from_the_vacuum_eV": {"r²SCAN+rVV10": {"highest_filled": -5.35, "lowest_empty": -3.77}, "HSE06-D3(BJ)": {"highest_filled": -5.56, "lowest_empty": -3.55}}, "dipole_e_Å": -0.84}, {"state": "the arriving gas", "is": "a molecule of CBr₄", "lengths_Å": {"C125–Br126": 1.94}, "bonded_neighbours_Å": {"C125": "Br126 1.94, Br127 1.94, Br129 1.94, Br128 1.94", "Br126": "C125 1.94"}, "loewdin_charges_e": {"C125": -0.11, "Br126": 0.07, "mean of all atoms": 0.04}, "homo_lumo_gap_eV": {"r²SCAN+rVV10": 3.76, "HSE06-D3(BJ)": 4.81}}, {"state": "the adsorbed complex", "is": "a minimum off the path, the lowest that was found with the gas whole, which may lie at another site", "energy_eV": -0.76, "lengths_Å": {"C125–Br126": 2.02, "Br129–Ga14": 2.82, "Br126–As28": 2.86}, "bonded_neighbours_Å": {"Ga14": "As4 2.42, As31 2.42, As27 2.48, Br129 2.82", "As28": "Ga41 2.47, Ga44 2.48, As24 2.52, Br126 2.86", "C125": "Br128 1.93, Br127 1.93, Br126 2.02, Br129 2.02", "Br126": "C125 2.02, As28 2.86", "Br129": "C125 2.02, Ga14 2.82"}, "loewdin_charges_e": {"Ga14": 0.18, "As28": -0.04, "C125": -0.19, "Br126": 0.04, "Br129": 0.14, "mean of all atoms": 0.03}, "gap_eV": {"r²SCAN+rVV10": 1.56, "HSE06-D3(BJ)": 2.01}, "dipole_e_Å": -0.93, "other_bonds_since_the_reactants": "Ga14–Br129 and As28–Br126 formed"}, {"state": "the surface after the step", "is": "a minimum", "energy_eV": -2.55, "lengths_Å": {"C125–As4": 2.0, "Br126–Ga14": 2.33, "C125–Br126": 4.47}, "bonded_neighbours_Å": {"As4": "C125 2.00, As6 2.48, Ga14 2.52, Ga13 2.54", "Ga14": "Br126 2.33, As31 2.44, As27 2.47, As4 2.52", "C125": "Br129 1.93, Br127 1.95, Br128 1.98, As4 2.00", "Br126": "Ga14 2.33"}, "loewdin_charges_e": {"As4": 0.34, "Ga14": 0.19, "C125": -0.24, "Br126": -0.22, "mean of all atoms": 0.03}, "gap_eV": {"r²SCAN+rVV10": 1.54, "HSE06-D3(BJ)": 1.99}, "band_edges_from_the_vacuum_eV": {"r²SCAN+rVV10": {"highest_filled": -5.34, "lowest_empty": -3.8}, "HSE06-D3(BJ)": {"highest_filled": -5.55, "lowest_empty": -3.57}}, "dipole_e_Å": -0.82}]}, "structures": {"about": "Positions in Å of the reacting groups and the atoms that hold them, with the vacuum along +z. The slab is periodic in its plane, so two bonded atoms may be printed a cell apart. The minima and saddles are r²SCAN+rVV10's.", "the surface before the step": "As4 8.02 6.72 15.61; As6 8.02 9.23 15.62; Ga13 6.08 6.19 14.10; Ga14 9.47 6.13 13.80; As27 10.08 3.98 12.78; As31 10.14 7.99 12.43", "the surface after the step": "As4 8.06 6.89 15.24; As6 8.05 9.34 15.61; Ga13 5.94 6.15 14.06; Ga14 10.10 6.11 13.99; As27 10.07 3.97 12.76; As31 10.13 7.98 12.42; C125 8.12 6.21 17.12; Br126 12.13 6.13 15.14; Br127 6.59 6.83 18.15; Br128 8.05 4.24 16.92; Br129 9.75 6.73 18.03"}, "run_times": ["relaxations with the learned potential PET-MAD and D3(BJ) (124 atoms): 31 s on 8 vCPUs (AMD EPYC).", "search for the step's paths with the learned potential PET-MAD and D3(BJ), 2 runs (129 atoms): 2,889 to 6,228 s each on 16 vCPUs (AMD EPYC).", "r²SCAN+rVV10 relaxation in our DFT code, with the learned potential PET-MAD choosing the steps, 10 runs (124 to 129 atoms): 70 to 739 s each on 16 vCPUs (AMD EPYC, Intel Xeon).", "r²SCAN+rVV10 single point in our DFT code, with a search for lower electronic states, 10 runs (124 to 129 atoms): 188 to 836 s each on 16 vCPUs (AMD EPYC, Intel Xeon, Intel Xeon 6975P-C, Intel Xeon Platinum 8488C).", "r²SCAN+rVV10 relaxation of a molecule in our DFT code, with the learned potential PET-MAD choosing the steps (5 atoms): 15 s on 8 vCPUs (AMD EPYC).", "r²SCAN+rVV10 single point of a molecule in our DFT code, with a search for lower electronic states (5 atoms): 13 s on 8 vCPUs (AMD EPYC).", "r²SCAN+rVV10 search for saddles and their ends in our DFT code, with the learned potential PET-MAD choosing the steps, 2 runs (129 atoms): 4,462 to 15,852 s each on 16 vCPUs (AMD EPYC, Intel Xeon).", "search for the lowest product with the learned potential PET-MAD and D3(BJ) (129 atoms): 269 s on 16 vCPUs (AMD EPYC).", "rev-vdW-DF2 single point of a molecule in our DFT code, with a search for lower electronic states (5 atoms): 54 s on 8 vCPUs (Intel Xeon).", "RPBE single point of a molecule in our DFT code, with a search for lower electronic states (5 atoms): 26 s on 8 vCPUs (Intel Xeon).", "HSE06-D3(BJ) single point of a molecule in our DFT code, with a search for lower electronic states (5 atoms): 25 s on 8 vCPUs (AMD EPYC 9755).", "ωB97M-V single point of a molecule in our DFT code, with a search for lower electronic states (5 atoms): 89 s on 8 vCPUs (AMD EPYC 9755).", "rev-vdW-DF2 single point in our DFT code, with a search for lower electronic states, 6 runs (124 to 129 atoms): 120 to 351 s each on 16 vCPUs (AMD EPYC, Intel Xeon).", "RPBE single point in our DFT code, with a search for lower electronic states, 6 runs (124 to 129 atoms): 113 to 177 s each on 16 vCPUs (AMD EPYC, Intel Xeon).", "HSE06-D3(BJ) single point in our DFT code, with a search for lower electronic states (124 atoms): 36 s on one H200.", "ωB97M-V single point in our DFT code, with a search for lower electronic states, 3 runs (124 to 129 atoms): 102 to 133 s each on one H100.", "a run of our DFT code that needed more memory, 6 runs (124 to 129 atoms): 410 to 1,700 s each on 16 vCPUs (AMD EPYC, Intel Xeon).", "HSE06-D3(BJ) single point in our DFT code, with a search for lower electronic states, 3 runs (124 to 129 atoms): 1,618 to 2,508 s each on 32 vCPUs (AMD EPYC 9755, Intel Xeon).", "ωB97M-V single point in our DFT code, with a search for lower electronic states, 3 runs (124 to 129 atoms): 3,256 to 8,934 s each on 32 vCPUs (AMD EPYC, AMD EPYC 9755, Intel Xeon).", "r²SCAN+rVV10 force constants by finite differences in our DFT code, 6 runs (124 to 129 atoms): 1,535 to 4,490 s each on 16 vCPUs (AMD EPYC, AMD EPYC 9755, Intel Xeon).", "r²SCAN+rVV10 force constants by finite differences in our DFT code (5 atoms): 112 s on 8 vCPUs (AMD EPYC 9755).", "HSE06-D3(BJ) single point in our DFT code, with a search for lower electronic states, 2 runs (129 atoms): 39 to 53 s each on one H100."]}